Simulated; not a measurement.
{"formula": "LiLaOTe", "space_group": "P4/nmm", "property": "spin–orbit splittings at the band edges", "method": {"name": "r²SCAN with spin–orbit coupling", "program": "dft", "known_error": "In our tests on 11 semiconductors with no atom heavier than tellurium, r²SCAN's split-off energies were typically 5% under the measured ones (in Carrier and Wei, arXiv:cond-mat/0403409), while its gaps are usually too narrow, and its spin splittings have had only one test against measurement (Sakano et al., arXiv:1205.3005)."}, "notes": ["The bands, and so the gap, were made self-consistent with spin–orbit coupling, with no atom moved.", "The crystal has an inversion, which with time reversal keeps every level twofold, so no band's spins are split.", "Coordinates of k are in the reciprocal axes of the conventional cell.", "The remaining notes are on the crystal's structure and ground state.", "The gap in r²SCAN is typically 20 to 30% too narrow, by our tests.", "With spin–orbit coupling a gap in r²SCAN is usually too narrow, so it needn't be nearer the real one than the gap without."], "values": {"r²SCAN_gap_without_the_coupling_eV": 2.64, "r²SCAN_gap_with_the_coupling_eV": 2.36, "valence_top_at": "Γ", "conduction_bottom_at": "near k = (0.45, 0.44, 0)", "valence_spin_splitting_meV": 0, "valence_spin_splitting_coefficient_α_eV_Å": 0, "conduction_spin_splitting_meV": 0, "conduction_spin_splitting_coefficient_α_eV_Å": 0}, "structure": {"origin_choice": 2, "cell": {"a": 4.231, "c": 9.688}, "sites": [["Li", "2a", 0.75, 0.25, 0], ["La", "2c", 0.25, 0.25, 0.381], ["O", "2b", 0.75, 0.25, 0.5], ["Te", "2c", 0.25, 0.25, 0.8188]], "relaxed_in": "r²SCAN", "starting_structure": "a calculated one from the Alexandria database"}, "ground_state": {"method": "r²SCAN", "program": "dft", "energy_above_hull_meV_per_atom": 0, "magnetic_order": "none"}, "notes_on_the_results": {"notes": ["Without the coupling, neither edge is a threefold level that lies clear of the other bands, so no split-off energy is given."]}, "run_times": {"this_property": ["r²SCAN+SOC single point with band energies (8 atoms, 64 k-points, with a search for the band edges over many further k-points): 16 s on 16 vCPUs (Intel Xeon)."]}}